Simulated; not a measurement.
{"formula": "Ti3Ta3Sn2", "space_group": "Pmm2", "property": "magnetic ground state among collinear orders", "method": {"name": "r²SCAN", "program": "dft", "known_error": "On metals with no moment on V to Ni or in an f shell in our tests, it told rightly whether a magnet has a net moment or is an antiferromagnet in 4 of 7, gave moments to 7 of 18 that have no magnetic order, and made weak magnets' moments several times too large. Its competing phases and elements may have used any of our builds. Put on one zero, their energies agreed within 0.13 meV per atom in nine of ten, but about one magnetic run in fifty ended in another state."}, "notes": ["The moments are spins alone, and a site's is that within a sphere whose radius is about 0.4 of its atom's shortest bond.", "A label such as Ti1 counts that element's sites, in the structure's order.", "The values with spin–orbit coupling rest on a further run, with no atom moved and the spins started along c. All the others leave it out.", "The polarisation is averaged over about 0.1 eV.", "r²SCAN can give a metal moments that are too large, or that the real one lacks, and can choose the wrong order."], "caution": "Some of these results are doubtful; see the notes after them.", "values": {"magnetic_order": "ferromagnetic", "kind_of_order_is_decided_in_this_method": true, "net_moment_μB_per_formula_unit": 3.6, "magnetisation_T": 0.29, "site_moments_μB": {"Ti1": 0.54, "Ti2": 0.79, "Ta1": 0.03, "Ta2": 0.12}, "spin_polarisation_at_fermi_level_percent": 7, "with_spin_orbit": {"sizes_of_spin_moments_μB": {"Ti": {"from": 0.53, "to": 0.79}}, "net_spin_moment_μB_per_formula_unit": 3.54}, "without_it_on_the_same_k_points": {"sizes_of_spin_moments_μB": {"Ti": {"from": 0.53, "to": 0.79}}, "net_spin_moment_μB_per_formula_unit": 3.58}, "list_of_orders": [{"order": "parallel spins", "energy_meV_per_magnetic_atom": 0}, {"order": "spins opposed in none of the Ti2–Ti2 pairs at 2.61 Å, none at 2.64 Å, all of the Ti1–Ti2 pairs at 4.90 Å and none of the Ti2–Ti2 pairs at 5.29 Å", "energy_meV_per_magnetic_atom": 15.5}, {"order": "spins opposed in none of the Ti2–Ti2 pairs at 2.61 Å, all at 2.64 Å and all at 5.29 Å (0.6 μB on only 2/3 of the Ti)", "energy_meV_per_magnetic_atom": 19.8}, {"order": "spins opposed in all of the Ti2–Ti2 pairs at 2.61 Å, none at 2.64 Å, none of the Ti1–Ti2 pairs at 4.90 Å and none of the Ti2–Ti2 pairs at 5.29 Å (0.5 μB on Ti)", "energy_meV_per_magnetic_atom": 22}]}, "structure": {"cell": {"a": 5.258, "b": 5.292, "c": 5.275}, "sites": [["Ti", "1a", 0, 0, 0], ["Ti", "2f", 0.2514, 0.5, 0.259], ["Ta", "1a", 0, 0, 0.5065], ["Ta", "2h", 0.5, 0.2473, 0.7398], ["Sn", "1b", 0, 0.5, 0.7564], ["Sn", "1c", 0.5, 0, 0.2415]], "relaxed_in": "r²SCAN", "starting_structure": "a calculated one from the Open Quantum Materials Database"}, "ground_state": {"method": "r²SCAN", "program": "dft", "energy_above_hull_meV_per_atom": 72}, "notes_on_the_results": {"notes": ["By their coarse meshes of k-points, the list's energies can be several meV off.", "Another structure of this formula, one built by analogy with a form of Ti₃Nb₃Sn₂, in space group R32, lies 7 meV per atom below the crystal.", "This is the lowest state found from 18 collinear starts. The list's distances and energies, per Ti, are from rougher runs with fewer k-points, on the structure relaxed from parallel spins. With the two compared states relaxed and with the full k-points, the best other state lies 15.3 meV per Ti higher. The list leaves out further states, from +24 up."]}}